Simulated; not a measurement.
{"formula": "Ba2AgO2Cl2", "space_group": "I4/mmm", "property": "orbital make-up of the electronic states", "method": {"name": "r²SCAN, with Löwdin's projections of the states", "program": "our DFT code", "known_error": "In our tests on 61 crystals, our DFT code and VASP agreed within 0.05 eV on a centre and 1 point on a share nine times in ten, but another choice of orbitals often changes a share by 10 to 60% of itself, and typically moves a centre by 0.1 eV, or by 0.3 for an early metal's d and 0.7 for a metal's p."}, "notes": ["Our DFT code projects the states on free atoms' orbitals, made orthogonal by Löwdin's method, and our own script averages over energy, so counts and shares are approximate.", "A shell's centre is the mean energy of the middle 80% of its filled states, over all its element's atoms, and its marks are the means around their 10% and 90% points. Its count includes its share of the bonds, so a formally empty shell has one too.", "What a shell has below the lowest energy that is counted, as in the 2s bands of N, O and F, is left out, so its count can be short.", "Energies are from the Fermi level, and states are counted down to −12 eV, or −17 for Ba 5p. A shell may have gaps between its marks, so its centre is a mean and needn't be a level. Weight in a distant band can pull a mark far out, and the centre too.", "Densities of states are of both spins, and are converged to about 5%, except beside narrow peaks and in dips. Those at the Fermi level are averaged over about 0.1 eV, so beside a steep edge they take in its tail.", "The rest of the states lies in shells that aren't named, such as most elements' outer s, or in no orbital, as between the atoms. Most metals' empty p shells aren't projected on, so their neighbours' counts and shares take in part of that weight.", "The empty d shell of Ba is projected on for the shares, and not for the counts.", "The d shell of Ba is wide enough to take in part of the neighbours' states, so its weight at the Fermi level can be too high.", "These states are calculated without spin–orbit coupling, which would split Ba 5p."], "caution": "The crystal's structure or ground state is in some doubt; see the notes after the results.", "values": {"filled_shells": {"Ag 4d": {"electrons_per_atom": 9.4, "centre_eV": -3.84, "lower_mark_eV": -5.3, "upper_mark_eV": -1.4}, "Ba 5p": {"electrons_per_atom": 5.9, "centre_eV": -12.16, "lower_mark_eV": -12.5, "upper_mark_eV": -11.7}, "O 2p": {"electrons_per_atom": 5.2, "centre_eV": -2.5, "lower_mark_eV": -5.2, "upper_mark_eV": -1.2}, "Cl 3p": {"electrons_per_atom": 5.7, "centre_eV": -3.46, "lower_mark_eV": -4.3, "upper_mark_eV": -2.5}}, "states_at_the_fermi_level_per_eV_per_atom": 0.098, "mean_states_per_eV_per_atom_in_ranges_from_the_fermi_level": {"−1.5 to 0 eV": 0.39, "−0.3 to 0 eV": 0.12, "0 to 0.3 eV": 0.09, "0 to 1.5 eV": 0.07}, "shares_at_the_fermi_level_percent": {"O 2p": 47, "Ag 4d": 38, "Cl 3p": 2, "Ba 5d": 2, "the rest": 11}, "states_at_the_fermi_level_per_eV_per_atom_of_its_element": {"Ag 4d": 0.26, "Ba 5d": 0.006, "O 2p": 0.16, "Cl 3p": 0.008}}, "structure": {"cell": {"a": 4.291, "c": 16.306}, "sites": [["Ag", "2a", 0, 0, 0], ["Ba", "4e", 0, 0, 0.3888], ["O", "4c", 0, 0.5, 0], ["Cl", "4e", 0, 0, 0.1855]], "relaxed_in": "r²SCAN", "starting_structure": "a calculated one, made by putting other elements into a structure from the Materials Project or the Crystallography Open Database and relaxing it with the learned potential PET-OMat"}, "ground_state": {"method": "r²SCAN", "program": "our DFT code", "energy_above_hull_meV_per_atom": 0, "magnetic_order": "none"}, "notes_on_the_results": {"notes": ["Within 1.5 eV of the Fermi level the density of states, per eV and atom and averaged over about 0.1 eV, is highest (1.28) at −1.30 eV. It stays above half of that from −2.38 to −1.12 eV, which reaches beyond those 1.5 eV. Within 1.5 eV of the Fermi level it is lowest (0.054) at the upper end of that range.", "The remaining notes are on the crystal's structure and ground state.", "By the formula's charges, there are holes on its Ag or its anions, which r²SCAN may spread too far. So the real crystal may have moments or a gap, as most other salts with such holes do in our calculations."]}, "run_times": {"this_property": ["Our DFT code, r²SCAN single point with density of states, 2 runs (7 atoms, 9×9×9 k-mesh, 16×16×16 k-mesh for the density of states): 24 to 63 s each on 16 vCPUs (Intel Xeon).", "Of these, the runs added for the analysis of the shells (methods run: r²SCAN) used 17 vCPU-minutes.", "Of these, the runs added for the analysis of the Fermi level (methods run: r²SCAN) used 6.4 vCPU-minutes.", "A calculation may also rest on runs that weren't added for it."]}}